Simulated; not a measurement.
{"material": "amorphous SiO₂/largely crystalline HfO₂ with an oxide layer of 75% Al and 25% Po", "family": "dipole layers between amorphous silica and largely crystalline hafnia", "design": {"dopant": "Po", "codopant": "Al", "share": 75}, "added_cations_1e14_per_cm2": {"Al": 5.44, "Po": 1.81}, "method": "Learned potentials made this structure. NEP89 quenched the two films, and PET-MAD relaxed them, and then, with every mass set to 25 u, melted the middle of the stack at 5000 K, held it at 3200 K for 4.5 ps, cooled it to 1400 K in 9 ps and then to 100 K, and relaxed it. r²SCAN at 500 eV (PAW, Γ point, dipole correction) then relaxed it for up to 12 steps, towards 0.12 eV/Å. Atoms tagged 0 stayed where the potentials put them, and those tagged 2 moved as one body. The undoped stacks' and crystalline oxides' values were calculated beforehand in the DFT code, with the same PAW files. A threshold shift is the vacuum step of a blank, which is the same stack with a layer of HfO₂, less this stack's.", "check_against_measurements": "This method missed its check: for six elements, differences between mean shifts were 0.32 V off, where 0.25 was allowed and predicting no change gives 0.44. That supports a large change's direction, and not its size. The other quantities are unchecked. Measured with Al alone, in other stacks: +40 mV for each 10¹⁴/cm² (Suarez-Segovia et al., IEEE Electron Device Letters), and +0.12 V for 0.56 nm of its oxide (Zheng et al., IEEE Transactions on Electron Devices, 2022). No measured shift was compared for Po.", "limits": "There is no silicon channel, gate metal or fixed charge, and the layer was put at the interface by hand. The potentials have no explicit long-range electrostatics. PET-MAD's energies favour large dipoles more than r²SCAN's do, so it probably exaggerates differences between layers. The slab's free faces can set its gap. The melt's height is fixed by an assumed volume for each oxide, which the added thickness mostly repeats.", "note": "This is one small glass. Its step scatters from glass to glass by 0.6 to 1.2 V, depending on the layer, so only the mean of many is a prediction. A state's shares are as the DFT code divides it among the atoms, and another division would give other shares.", "zero_of_the_shifts": "The blank only adds HfO₂ to HfO₂, which should shift nothing, yet its vacuum step lies 0.26 ± 0.05 V from that of the stack with no layer, for an unknown cause. So the zero of these shifts is unsure by about that much, and those from the blank were mostly more negative than the measured ones.", "threshold_shift_of_all_cells_V": {"mean": -0.368, "standard_error": 0.079, "cells": 126, "mean_from_the_stack_with_no_layer": -0.106}, "r2SCAN": {"vacuum_step_hafnia_less_silica_eV": -0.925, "slab_gap_eV": 3.529, "highest_filled_state_shares": {"O": 0.96, "Si": 0.0, "Hf": 0.04, "Al": 0.0, "Po": 0.0}, "lowest_empty_state_shares": {"O": 0.47, "Si": 0.01, "Hf": 0.11, "Al": 0.01, "Po": 0.4}, "threshold_shift_V": -0.668, "largest_force_left_eV_per_angstrom": 0.079, "dopants": {"Al": {"effective_coordination_number": 4.31, "oxygen_bond_angstrom": 1.809, "share_of_its_oxygens_on_Si": 0.38, "share_of_its_oxygens_on_Hf": 0.52}, "Po": {"effective_coordination_number": 3.69, "oxygen_bond_angstrom": 2.091, "share_of_its_oxygens_on_Si": 0.12, "share_of_its_oxygens_on_Hf": 0.62}}, "Si_O_Si_bridges": 43, "oxygens_on_one_Si": 10, "O_O_bonds": 0}, "structure_from_the_learned_potentials": {"cell_angstrom": [10.5, 10.5, 29.0], "elements": "O O O Si O O Si O O Si Si Si O O Si Si O Si O Si O Si Si Si O O Si O Si O O O Si Si O O Si O O Si O O Si O O O O O O O O O O Si O Si Si O O Si O O O O O O O O Si O O O O O O O Hf Hf Hf Hf Hf Hf O Hf O Hf O O O O Hf O Hf O O O Hf O O Hf O O O O O O Hf Hf O O O O Hf Hf O O O O O O O O O O Hf O O O O O Hf Hf Hf Hf O Hf O Hf O O O O O Hf Al O O Po Al O O O Al Po O O O O O O Al Al Al O O", "tags": "100100001000001110111101111100100010100001000010111100110001100001110101211222212111111212221122221122111111212121212111212221212211222212121221111111111111111111111", "positions_angstrom": [[10.01, 0.087, 13.294], [1.394, 6.51, 7.601], [8.62, 4.161, 5.344], [0.612, 6.864, 11.2], [8.257, 10.079, 8.884], [5.277, 7.773, 5.816], [3.845, 8.242, 6.384], [9.301, 0.424, 6.782], [5.212, 8.269, 10.362], [4.896, 7.31, 9.094], [1.675, 0.043, 8.97], [8.517, 4.153, 8.472], [9.757, 8.275, 7.515], [2.667, 0.768, 7.933], [7.843, 0.136, 10.384], [5.026, 1.174, 11.319], [3.737, 0.621, 12.144], [6.628, 7.547, 6.67], [4.268, 5.964, 9.814], [2.088, 0.894, 12.006], [4.182, 1.907, 10.127], [7.512, 7.375, 13.768], [4.367, 3.67, 6.387], [5.391, 7.967, 11.968], [8.502, 9.55, 11.366], [0.356, 5.468, 11.995], [7.725, 3.091, 10.762], [0.114, 8.134, 12.122], [2.022, 5.938, 6.219], [6.277, 7.185, 8.237], [8.733, 8.44, 13.784], [3.202, 4.806, 6.252], [3.911, 0.792, 6.922], [8.727, 9.536, 7.433], [6.445, 2.818, 9.761], [3.847, 7.892, 7.988], [9.493, 9.255, 12.598], [3.892, 2.138, 5.964], [4.679, 3.568, 7.976], [0.535, 7.675, 8.322], [0.061, 2.708, 6.513], [6.013, 3.77, 14.512], [7.195, 4.681, 6.014], [7.486, 8.92, 6.602], [1.434, 8.998, 8.566], [0.747, 5.16, 5.502], [10.338, 1.585, 15.641], [3.81, 9.864, 6.141], [10.473, 7.051, 9.716], [6.215, 0.266, 10.67], [6.868, 7.367, 12.291], [1.998, 10.47, 13.399], [7.202, 4.192, 7.552], [10.064, 4.243, 6.164], [5.536, 2.151, 12.468], [3.442, 5.994, 11.263], [5.148, 2.332, 8.905], [7.341, 6.294, 5.953], [0.371, 0.977, 8.768], [6.672, 2.771, 13.399], [1.844, 0.141, 10.586], [2.702, 7.331, 5.629], [9.688, 4.899, 7.615], [8.979, 2.593, 8.589], [5.714, 4.137, 5.536], [2.211, 7.028, 10.991], [2.931, 4.635, 11.938], [8.376, 4.432, 10.051], [9.943, 1.676, 7.637], [4.401, 6.728, 12.347], [5.21, 1.019, 7.918], [5.104, 9.256, 12.846], [9.972, 0.873, 23.656], [1.111, 9.251, 17.9], [6.491, 5.556, 16.309], [1.223, 3.266, 21.64], [2.976, 4.683, 22.121], [1.223, 2.021, 23.228], [8.229, 7.265, 23.231], [6.808, 0.728, 18.533], [6.475, 4.684, 22.121], [6.244, 6.041, 18.282], [6.414, 4.633, 19.926], [8.237, 3.463, 19.471], [8.86, 3.642, 15.668], [1.126, 3.275, 19.365], [3.922, 9.467, 17.467], [8.234, 8.515, 21.649], [6.305, 9.816, 19.874], [1.225, 5.794, 21.841], [9.976, 9.93, 22.134], [1.227, 8.515, 21.648], [1.115, 8.318, 19.639], [8.256, 5.289, 18.282], [9.979, 8.562, 23.61], [2.974, 8.564, 23.604], [8.224, 2.018, 23.226], [2.973, 3.316, 23.596], [1.464, 2.344, 12.234], [8.261, 1.643, 15.999], [9.974, 3.314, 23.601], [4.724, 0.545, 21.837], [10.213, 9.752, 19.97], [1.922, 0.185, 15.945], [1.779, 1.664, 18.303], [0.569, 8.787, 15.135], [4.71, 8.665, 19.344], [2.248, 8.62, 16.307], [4.726, 5.798, 21.833], [9.885, 2.062, 19.455], [6.472, 3.315, 23.592], [0.608, 6.658, 18.837], [2.973, 9.932, 22.13], [3.472, 1.148, 16.747], [2.979, 6.121, 23.649], [2.981, 3.956, 19.879], [8.227, 0.542, 21.842], [10.028, 4.531, 19.933], [1.862, 6.647, 15.957], [6.652, 2.133, 19.964], [2.974, 0.875, 23.652], [8.779, 0.291, 17.599], [1.222, 0.543, 21.843], [4.722, 3.272, 21.638], [6.474, 9.933, 22.13], [0.902, 4.258, 14.394], [6.476, 6.122, 23.648], [3.714, 8.61, 14.953], [8.23, 3.266, 21.64], [8.227, 5.795, 21.837], [5.506, 9.149, 16.002], [4.87, 3.235, 19.491], [4.723, 2.021, 23.222], [4.728, 7.268, 23.227], [9.975, 6.12, 23.653], [9.976, 4.681, 22.126], [4.476, 0.451, 15.13], [1.226, 7.266, 23.232], [4.66, 6.748, 19.324], [6.477, 8.564, 23.601], [6.58, 0.281, 16.552], [4.726, 8.52, 21.645], [6.472, 0.875, 23.65], [0.057, 0.449, 18.392], [1.38, 4.093, 12.6], [6.094, 8.037, 17.686], [2.901, 9.297, 19.995], [0.264, 6.678, 14.676], [3.794, 10.026, 13.74], [8.223, 5.973, 14.153], [3.476, 2.974, 15.987], [4.896, 4.466, 17.786], [0.65, 0.114, 14.642], [4.584, 4.644, 15.683], [4.788, 1.543, 18.337], [9.6, 6.17, 16.352], [8.407, 1.605, 10.838], [7.542, 3.596, 12.294], [7.615, 2.566, 17.707], [0.448, 4.034, 17.48], [0.14, 3.407, 15.76], [10.044, 5.539, 18.072], [8.122, 5.229, 15.732], [7.477, 1.647, 14.197], [6.496, 7.889, 14.896]]}, "structure_after_r2SCAN": {"cell_angstrom": [10.5, 10.5, 29.0], "elements": "O O O Si O O Si O O Si Si Si O O Si Si O Si O Si O Si Si Si O O Si O Si O O O Si Si O O Si O O Si O O Si O O O O O O O O O O Si O Si Si O O Si O O O O O O O O Si O O O O O O O Hf Hf Hf Hf Hf Hf O Hf O Hf O O O O Hf O Hf O O O Hf O O Hf O O O O O O Hf Hf O O O O Hf Hf O O O O O O O O O O Hf O O O O O Hf Hf Hf Hf O Hf O Hf O O O O O Hf Al O O Po Al O O O Al Po O O O O O O Al Al Al O O", "tags": "100100001000001110111101111100100010100001000010111100110001100001110101211222212111111212221122221122111111212121212111212221212211222212121221111111111111111111111", "positions_angstrom": [[10.143, -0.165, 13.29], [1.394, 6.51, 7.601], [8.62, 4.161, 5.344], [0.626, 6.701, 11.148], [8.257, 10.079, 8.884], [5.277, 7.773, 5.816], [3.845, 8.242, 6.384], [9.301, 0.424, 6.782], [5.25, 8.248, 10.366], [4.896, 7.31, 9.094], [1.675, 0.043, 8.97], [8.517, 4.153, 8.472], [9.757, 8.275, 7.515], [2.667, 0.768, 7.933], [7.91, 0.094, 10.389], [5.089, 1.06, 11.254], [3.856, 0.292, 11.973], [6.628, 7.547, 6.67], [4.292, 5.95, 9.787], [2.227, 0.716, 11.972], [4.207, 1.87, 10.138], [7.595, 7.08, 13.644], [4.367, 3.67, 6.387], [5.551, 7.853, 11.933], [8.568, 9.487, 11.347], [0.448, 5.248, 11.865], [7.739, 3.051, 10.746], [0.042, 7.873, 12.134], [2.022, 5.938, 6.219], [6.277, 7.185, 8.237], [8.636, 8.323, 13.761], [3.202, 4.806, 6.252], [3.911, 0.792, 6.922], [8.727, 9.536, 7.433], [6.454, 2.784, 9.758], [3.847, 7.892, 7.988], [9.492, 9.065, 12.597], [3.892, 2.138, 5.964], [4.679, 3.568, 7.976], [0.535, 7.675, 8.322], [0.061, 2.708, 6.513], [6.155, 3.287, 14.651], [7.195, 4.681, 6.014], [7.486, 8.92, 6.602], [1.434, 8.998, 8.566], [0.747, 5.16, 5.502], [10.577, 1.306, 15.5], [3.81, 9.864, 6.141], [10.483, 6.984, 9.688], [6.285, 0.199, 10.604], [6.984, 7.096, 12.136], [2.169, 10.315, 13.356], [7.202, 4.192, 7.552], [10.064, 4.243, 6.164], [5.522, 1.958, 12.495], [3.502, 5.958, 11.246], [5.148, 2.332, 8.905], [7.341, 6.294, 5.953], [0.371, 0.977, 8.768], [6.757, 2.489, 13.363], [1.834, 0.034, 10.571], [2.702, 7.331, 5.629], [9.688, 4.899, 7.615], [8.979, 2.593, 8.589], [5.714, 4.137, 5.536], [2.222, 6.945, 11.005], [3.059, 4.567, 11.9], [8.368, 4.414, 10.06], [9.943, 1.676, 7.637], [4.447, 6.718, 12.32], [5.21, 1.019, 7.918], [5.455, 9.146, 12.865], [10.252, 0.446, 23.466], [1.336, 8.825, 17.731], [6.746, 5.228, 16.185], [1.503, 2.84, 21.45], [3.255, 4.257, 21.931], [1.503, 1.594, 23.038], [8.509, 6.839, 23.041], [7.092, 0.322, 18.318], [6.755, 4.258, 21.93], [6.57, 5.704, 18.124], [6.69, 4.214, 19.743], [8.514, 3.049, 19.287], [9.069, 3.329, 15.469], [1.406, 2.895, 19.209], [4.16, 9.05, 17.267], [8.514, 8.088, 21.458], [6.575, 9.432, 19.677], [1.504, 5.367, 21.65], [10.256, 9.503, 21.944], [1.506, 8.089, 21.457], [1.383, 7.917, 19.464], [8.541, 4.919, 18.155], [10.259, 8.135, 23.42], [3.254, 8.137, 23.414], [8.504, 1.592, 23.036], [3.252, 2.89, 23.406], [1.692, 2.195, 12.179], [8.487, 1.303, 15.783], [10.253, 2.888, 23.411], [5.004, 0.119, 21.647], [10.486, 9.363, 19.779], [2.082, -0.146, 15.898], [2.06, 1.265, 18.197], [0.749, 8.463, 14.988], [4.985, 8.277, 19.158], [2.458, 8.279, 16.128], [5.006, 5.371, 21.642], [10.151, 1.67, 19.25], [6.752, 2.888, 23.402], [0.934, 6.244, 18.647], [3.252, 9.505, 21.94], [3.643, 0.866, 16.652], [3.259, 5.694, 23.459], [3.266, 3.554, 19.699], [8.506, 0.115, 21.651], [10.308, 4.135, 19.753], [2.128, 6.307, 15.723], [6.942, 1.705, 19.764], [3.254, 0.449, 23.462], [9.052, -0.072, 17.376], [1.502, 0.117, 21.653], [5.002, 2.845, 21.447], [6.754, 9.506, 21.939], [1.058, 4.04, 14.255], [6.756, 5.695, 23.458], [3.857, 8.39, 14.73], [8.51, 2.84, 21.449], [8.507, 5.368, 21.647], [5.702, 8.826, 15.804], [5.164, 2.831, 19.33], [5.003, 1.595, 23.032], [5.007, 6.841, 23.037], [10.255, 5.693, 23.463], [10.256, 4.255, 21.935], [4.646, 0.225, 15.04], [1.506, 6.84, 23.042], [4.974, 6.364, 19.157], [6.757, 8.137, 23.411], [6.856, -0.103, 16.31], [5.005, 8.093, 21.455], [6.752, 0.448, 23.46], [0.323, 0.056, 18.195], [1.532, 3.925, 12.485], [6.36, 7.706, 17.493], [3.17, 8.894, 19.795], [0.468, 6.352, 14.55], [3.999, 9.835, 13.628], [8.44, 5.742, 14.002], [3.545, 2.719, 15.932], [5.167, 4.108, 17.646], [0.834, -0.192, 14.582], [4.743, 4.323, 15.648], [5.064, 1.166, 18.134], [9.846, 5.816, 16.204], [8.449, 1.573, 10.832], [7.495, 3.477, 12.291], [7.868, 2.186, 17.51], [0.7, 3.668, 17.305], [0.349, 3.107, 15.604], [10.315, 5.153, 17.934], [8.349, 4.922, 15.558], [7.68, 1.342, 13.975], [6.459, 7.362, 14.732]]}, "run_times": ["melt and quench of 2 cells with the learned potential PET-MAD, 64 runs (165 atoms): 3,810 to 7,407 s each on 4 vCPUs (AMD EPYC).", "r²SCAN relaxation, 127 runs (165 atoms): 298 to 1,766 s each on 16 vCPUs (AMD EPYC, Intel Xeon).", "HSE06 single point, 4 runs (165 atoms): 636 to 881 s each on 16 vCPUs (AMD EPYC, Intel Xeon)."]}